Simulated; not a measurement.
{"property": "local vibrational modes of a defect", "host": "bulk 2H-WS₂", "formula": "WS2", "defect": "N on a site of S", "symbol": "N_S", "charge": "-1", "space_group_of_the_host": "P6_3/mmc", "series": ["Local modes of an atom on a site of S in bulk 2H-WS₂", "Local modes of N_S in bulk 2H-WS₂, by charge", "Local modes of N_S(-1) across hosts"], "method": "Every value is calculated by DFT, and not measured, in the plane-wave PAW program VASP 6.6.1, and is in the meta-GGA r²SCAN unless it's under another method's name. The cell has 72 sites, on the measured lattice (Schutte et al., Journal of Solid State Chemistry, 1987, doi:10.1016/0022-4596(87)90057-0), with one mean-value k-point, a cutoff of 500 eV and the PAW files N_GW_new, S_GW and W_sv_GW. Its charge has a uniform background, and its forces no correction for that. Each run began with a rough one in PBEsol, from neutral atoms, whose mismatch in charge can set off a BRMIX warning there. The form and spin that it starts from were the lowest at this charge in HSE06, in a search of many sites, shapes and spins in our DFT code, on an earlier build, in which this charge is stable for some Fermi levels. That leaves out states whose carrier spreads into the host's bands. Such a search misses a lower form in about 4% of cases. r²SCAN relaxed that start, and moved the light atom (N#1) by ±0.02 Å along three axes. The other force constants began as the perfect supercell's in r²SCAN, with guessed springs for new bonds. Those that a local mode needs were then calculated, by further moves along it, until at least 95% of it lay along calculated moves. That analysis is by our own code. To compare methods, the screened hybrid HSE06 and the GGAs PBEsol and RPBE were each set to relax the defect in that cell, and to move it there along the highest of those modes, up to three (only the highest of a degenerate set), allowing for a small change in their shape. All keep that one lattice. Each method's own would change its values. There is no dispersion term, spin–orbit coupling, temperature or zero-point expansion of the lattice.", "lab_check": "For modes of heavier atoms, r²SCAN passed a check against 45 measured lines in semiconductors, with none in an oxide. It found no mode for one. Its harmonic values of the rest were 2.0% off on average and 9% at worst, and its changes between defects in one host were 8% off, with the right sign in 269 of the 270 that were over 3%. HSE06 was about 2% off, and PBEsol and RPBE 3 to 4% too low. Over both H and heavier atoms, 45 isotope shifts were 4.6% off. Most of the measured lines were read in abstracts, reviews and tables, and no mode in a gap of the host's bands was among them.", "known_error": "In 95 defects in oxides, nitrides and other crystals with wide gaps, a cell of about twice this size changed local modes by 0.5% on average and 2.6% at most, but for one that relaxed otherwise. A 2×2×2 k-mesh changed those of about 120 defects by 0.2% on average and 3% at most. Harder PAW files at 950 eV changed 115 defects' modes by 0.5% on average and 7% at most. Moving every atom changed three defects' by at most 0.2%. A mode near a band's edge can count as local in one cell and not in another, and one can be missed if it's weakly localised, above all in a gap, or if it lies mostly on a displaced neighbour. Under 1,000 cm⁻¹ HSE06's values, which come from its forces, are now and then rough. ", "definitions": "A local mode here lies outside the perfect crystal's phonon bands (over 1% above their top, or in a gap and 2.5% clear of them), and has at least 30% of its kinetic energy on the light atoms and their neighbours. The defect's other atoms may have modes of their own, which are given apart, and only where they were calculated and lie over 2% above the bands. The point group is that of the atoms within about 3 Å of the defect, to 0.05 Å. Modes that it makes degenerate are given as one, at their mean, since the cell's shape and its k-points can split them, and can lower the point group too. Wavenumbers are harmonic unless they're called anharmonic, and are for each element's commonest isotope. Whether a mode shows in infrared absorption or Raman scattering isn't calculated. A light atom's force constants and own wavenumbers are with every other atom held, along its three principal axes, and aren't lines of a spectrum. Its quartiles are those of the wavenumbers among which its kinetic energy along that axis is shared once all atoms move. Inside the host's bands these are rough, since they rest mostly on the perfect crystal's force constants, and are no sharp lines. A small v is a vacancy.", "structure_in_r²SCAN": {"shape": "One N lies 0.52 Å from a 3-fold site of S, with 3 W at 2.02 Å.", "point_group": "C3v", "atoms_Å": {"N#1": "0.000 0.000 0.000", "W#2": "-1.494 0.860 -1.058", "W#3": "1.495 0.859 -1.057", "W#4": "0.001 -1.724 -1.059"}, "largest_force_left_eV/Å": 0.004}, "electrons_in_r²SCAN": {"net_spin_μB": 0, "least_gap_within_one_spin_at_the_k_point_eV": 1.29, "energies_of_other_net_spins_above_it_unrelaxed_eV": {"2 μB": 1.33}}, "top_of_the_host's_phonon_bands_in_r²SCAN": "449 cm⁻¹, from the force constants of a perfect cell of 120 sites. Those lack the long-range field of the longest longitudinal optical waves, which may lie higher, or in a gap. Without that field a gap among the optical bands can also close, and a mode in it then isn't listed.", "local_modes": [{"r²SCAN_wavenumber_cm⁻¹": 602, "degeneracy": 1, "lies": "34% above the host's phonon bands", "shares_of_its_kinetic_energy": {"N#1": 0.9}, "moves_for_a_longest_of_1": {"N#1": "0.02 -0.02 1.00"}, "changes_of_bonds_with_those_moves": {"N#1–W#2": 0.58, "N#1–W#3": 0.54, "N#1–W#4": 0.54}, "direction_of_N#1's_move": "2° from the c axis", "isotopes_in_r²SCAN": [{"change": "¹⁵N in place of ¹⁴N at N#1", "wavenumber_cm⁻¹": 584, "shift_cm⁻¹": -18.3}], "by_method_cm⁻¹": {"r²SCAN": 602, "HSE06": 611, "PBEsol": 588, "RPBE": 580}, "methods'_range_as_%_of_their_mean": 5.2}, {"r²SCAN_wavenumber_cm⁻¹": 585, "degeneracy": 2, "split_in_this_cell_into_cm⁻¹": [588, 582], "lies": "30% above the host's phonon bands", "shares_of_its_kinetic_energy": {"N#1": 0.96}, "isotopes_in_r²SCAN": [{"change": "¹⁵N in place of ¹⁴N at N#1", "wavenumber_cm⁻¹": 566, "shift_cm⁻¹": -18.9}], "by_method_cm⁻¹": {"r²SCAN": 588, "HSE06": 592, "PBEsol": 581, "RPBE": 571}, "methods'_range_as_%_of_their_mean": 3.6}, {"r²SCAN_wavenumber_cm⁻¹": 203, "degeneracy": 1, "lies": "in the gap between the host's phonon bands, from 190 to 299 cm⁻¹", "motion": "It's mostly a motion of other atoms, with under a tenth of its kinetic energy on N#1.", "shares_of_its_kinetic_energy": {"W#2": 0.29, "W#3": 0.28, "W#4": 0.26}, "moves_for_a_longest_of_1": {"N#1": "0.00 -0.01 -0.64", "W#2": "-0.89 0.45 -0.01", "W#3": "0.89 0.42 -0.02", "W#4": "0.02 -0.94 -0.03"}, "changes_of_bonds_with_those_moves": {"N#1–W#2": 0.52, "N#1–W#3": 0.51, "N#1–W#4": 0.47}, "by_method_cm⁻¹": {"r²SCAN": 203, "HSE06": 207, "PBEsol": 199, "RPBE": 199}, "methods'_range_as_%_of_their_mean": 3.9}], "light_atoms_in_r²SCAN": [{"atom": "N#1", "neighbours_Å": {"W#2": 2.022, "W#3": 2.022, "W#4": 2.024}, "principal_axes": [{"axis": "0.12 -0.03 0.99", "force_constant_eV/Å²": 17.4, "own_wavenumber_cm⁻¹": 581, "quartiles_cm⁻¹": [600, 600, 600]}, {"axis": "0.99 -0.08 -0.12", "force_constant_eV/Å²": 17.2, "own_wavenumber_cm⁻¹": 578, "quartiles_cm⁻¹": [590, 590, 590]}, {"axis": "-0.08 -1.00 -0.02", "force_constant_eV/Å²": 16.9, "own_wavenumber_cm⁻¹": 572, "quartiles_cm⁻¹": [580, 580, 580]}]}], "bonds_by_method_Å": {"mean from N#1 to W#2, W#3 and W#4": {"r²SCAN": 2.023, "HSE06": 2.016, "PBEsol": 2.021, "RPBE": 2.036}}, "host_crystal": {"primitive_cell_Å": ["3.1530 0.0000 0.0000", "-1.5765 2.7306 0.0000", "0.0000 0.0000 12.3230"], "supercell_matrices": {"72 sites": [[-2, 2, 0], [-4, -2, 0], [1, 0, 1]]}}, "run_times": ["r²SCAN relaxation, force constants and local modes, in VASP, in the small cell (72 atoms): 2,583 s on 16 vCPUs (AMD EPYC).", "HSE06 relaxation and displacements, in VASP, in the small cell (72 atoms): 5,274 s on 32 vCPUs (AMD EPYC).", "PBEsol relaxation and displacements, in VASP, in the small cell (72 atoms): 416 s on 16 vCPUs (AMD EPYC).", "RPBE relaxation and displacements, in VASP, in the small cell (72 atoms): 825 s on 16 vCPUs (AMD EPYC).", "r²SCAN single point at another spin, in VASP, in the small cell (72 atoms): 290 s on 16 vCPUs (Intel Xeon)."]}